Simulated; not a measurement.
{"formula": "MgHgSi2P4", "space_group": "I-4", "property": "point defect", "of": {"defect": "Si on Mg's site"}, "method": {"name": "HSE06 supercell at one k-point, with the atoms held where r²SCAN left them after a search in PBEsol, and corrected for its size", "program": "VASP 6.6.1, with our DFT code for the band gap and the permittivities, and pydefect 0.10.1 for the correction"}, "notes": ["Charges from +2 to −2 were calculated, in a supercell of 48 atoms whose images lie 10.4 Å apart. There, at one mean-value k-point, away from Γ, VASP relaxed 19 defect structures with PBEsol, and then, with r²SCAN, the best at each charge that the defect held. A relaxation stops, often at its first step in the second functional, once it is predicted to gain under 4 meV more in the first or 8 meV in the second, and that gain is counted. One that runs out of steps may have up to 50 meV left. The size correction (after Kumagai and Oba) uses a static permittivity of 12.2 to 13.0 by axis.", "Only the nearest neighbours are listed, so longer bonds may be left out.", "The remaining notes are on the crystal's structure and ground state.", "The gap in r²SCAN is typically 20 to 30% too narrow, by our tests."], "values": {"host_band_gap_eV": 2.2, "stable_charges": [2, 1, 0], "transition_levels": [{"charges": "+2/+1", "above_valence_band_eV": 1.4, "below_conduction_band_eV": 0.8}, {"charges": "+1/0", "above_valence_band_eV": 1.67, "below_conduction_band_eV": 0.52}]}, "structure": {"cell": {"a": 5.675, "c": 10.427}, "sites": [["Mg", "2a", 0, 0, 0], ["Hg", "2c", 0, 0.5, 0.25], ["Si", "2b", 0, 0, 0.5], ["Si", "2d", 0, 0.5, 0.75], ["P", "8g", 0.2064, 0.7467, 0.6231]], "relaxed_in": "r²SCAN", "starting_structure": "a calculated one from the Open Quantum Materials Database"}, "ground_state": {"method": "r²SCAN", "program": "our DFT code", "energy_above_hull_meV_per_atom": 0, "magnetic_order": "none"}, "notes_on_the_results": {"notes": ["VASP then ran HSE06 on five of the defect's structures and on the perfect cell, with the atoms held. Those are the states that were stable in r²SCAN or might become so, and the hybrid hasn't tested any other charge. The valence-band top is the perfect cell's highest level, moved by r²SCAN's step from its k-point to the true top, and the gap of 2.2 eV is HSE06's by our DFT code. These values leave out spin–orbit coupling, which hardly changes the ground state's gap.", "As the Fermi level rises through the gap, the defect's charge goes from +2 to +1, then 0. (+2/+1) lies 1.40 eV above the valence-band top and 0.80 eV below the conduction-band bottom. (+1/0) lies 1.67 eV above the valence-band top and 0.52 eV below the conduction-band bottom. No negative state was found to be stable in the gap (though the crossing (0/−1) lies only 0.19 eV inside the conduction band).", "Counting from the valence-band top, the study from r²SCAN's energies, in the same gap, has (+2/+1) at 1.33 eV; (+1/0) at 1.67 eV.", "At a charge of +2, it has 4 P at 2.35 Å, where Mg had 4 P at 2.53 Å. At a charge of +1, with one unpaired electron and 61% of the atoms' spin on one Si and two P, it has 4 P at 2.36 Å, where Mg had 4 P at 2.53 Å. At a charge of 0, it has 4 P at 2.36 to 2.43 Å, where Mg had 4 P at 2.53 Å, and lies 0.3 Å off the site."], "on_the_method": {"known_error": "This sort of defect wasn't checked systematically, but donors' levels deeper than 0.1 eV were 0.3 eV from measured ones on average, and anion vacancies' 0.5 eV."}}, "run_times": {"this_property": ["Our DFT code, r²SCAN single point (8 atoms, 4×4×4 k-mesh): 7 s on 4 vCPUs (AMD EPYC).", "Our DFT code, HSE06 single point with band energies (8 atoms, 4×4×4 k-mesh, bands at 6 k-points): 59 s on 16 vCPUs (AMD EPYC).", "Our DFT code, r²SCAN single point with band energies (8 atoms, 5×5×5 k-mesh, bands at 4 k-points): 7 s on 4 vCPUs (AMD EPYC).", "Our DFT code, r²SCAN DFPT Γ-point phonons, permittivity and Born charges with their ground state (8 atoms, 5×5×5 k-mesh, further k-points of its own for the field's response): 32 s on 16 vCPUs (AMD EPYC).", "pydefect, finite-size charge corrections, 22 runs: 2 s each on 4 vCPUs, summing to 44 s.", "Its runs, timed or not, include those on the perfect crystal, and the semilocal search for the defect's structures."]}}